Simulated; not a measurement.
{"series": "Ions by the loss of Cl from IrClX2, in the gas", "what_changes": "the ligand X", "about": "These values are gathered from the members' own records, and the series may have further members that aren't given here. A pair of members is compared in the methods that have both. The methods disagree on it if two put it in opposite orders, each by more than any stated margin, and it's otherwise too close to tell if one is within that margin. Signs are counted likewise. A percentage is null where the mean size is within the margin. Agreement between methods doesn't show that they're right.", "quantities": [{"quantity": "the threshold at 0 K of dissociative attachment, with the electron on what is lost, in eV", "methods_and_checks": ["A threshold is the least energy that an electron has to bring for the parts at rest, with no barrier or resonance calculated, and a negative one means that the step gives out energy. Single points in PySCF, in a triple-zeta basis with diffuse functions (quadruple zeta for CCSD(T)), on ωB97X-D3(BJ) structures, with a shared spin–orbit shift and, unless the value is vertical, zero-point energy. A member may never have been made. Each ion has the lowest form that any start reached. Other isomers weren't searched for, and may lie lower. Thresholds of attachment aren't checked against measurements."], "members": [{"member": "e⁻ + IrH2Cl → IrH2 + Cl⁻ (X = H)", "ωB97M-V": -0.17, "PBE0-D3(BJ)": -0.1, "r²SCAN-D4": -0.03, "B2GP-PLYP-D3(BJ)": -0.1, "CCSD(T)": -0.14}, {"member": "e⁻ + IrF2Cl → IrF2 + Cl⁻ (X = F)", "ωB97M-V": -1.19, "PBE0-D3(BJ)": -0.91, "r²SCAN-D4": -0.53, "B2GP-PLYP-D3(BJ)": -1.0, "CCSD(T)": -1.03}, {"member": "e⁻ + IrClBr2 → IrBr2 + Cl⁻ (X = Br)", "ωB97M-V": -1.17, "PBE0-D3(BJ)": -0.88, "r²SCAN-D4": -0.77, "B2GP-PLYP-D3(BJ)": -0.89, "CCSD(T)": -1.03}], "agreement": {"margin": 0.05, "all methods": {"on_each_member's_sign": {"agree": 2, "disagree": 0, "too_close_to_tell": 1}, "on_each_pair's_order": {"agree": 2, "disagree": 1}}, "PBE0-D3(BJ) against ωB97M-V": {"on_each_member's_sign": {"agree": 3, "disagree": 0}, "on_each_pair's_order": {"agree": 2, "disagree": 0, "too_close_to_tell": 1}, "mean_difference": 0.213, "mean_absolute_difference_as_percent_of_the_mean_size": 25.3, "mean_absolute_difference_in_changes_between_members_as_percent_of_their_mean_size": 21.6}, "r²SCAN-D4 against ωB97M-V": {"on_each_member's_sign": {"agree": 2, "disagree": 0, "too_close_to_tell": 1}, "on_each_pair's_order": {"agree": 2, "disagree": 0, "too_close_to_tell": 1}, "mean_difference": 0.4, "mean_absolute_difference_as_percent_of_the_mean_size": 47.4, "mean_absolute_difference_in_changes_between_members_as_percent_of_their_mean_size": 51.0}, "B2GP-PLYP-D3(BJ) against ωB97M-V": {"on_each_member's_sign": {"agree": 3, "disagree": 0}, "on_each_pair's_order": {"agree": 2, "disagree": 0, "too_close_to_tell": 1}, "mean_difference": 0.18, "mean_absolute_difference_as_percent_of_the_mean_size": 21.3, "mean_absolute_difference_in_changes_between_members_as_percent_of_their_mean_size": 20.6}, "CCSD(T) against ωB97M-V": {"on_each_member's_sign": {"agree": 3, "disagree": 0}, "on_each_pair's_order": {"agree": 2, "disagree": 0, "too_close_to_tell": 1}, "mean_difference": 0.11, "mean_absolute_difference_as_percent_of_the_mean_size": 13.0, "mean_absolute_difference_in_changes_between_members_as_percent_of_their_mean_size": 12.7}}}, {"quantity": "the threshold at 0 K of dissociative ionisation, in eV", "methods_and_checks": ["A threshold is the least energy that an electron has to bring for the parts at rest, with no barrier or resonance calculated, and a negative one means that the step gives out energy. Single points in PySCF, in a triple-zeta basis with diffuse functions (quadruple zeta for CCSD(T)), on ωB97X-D3(BJ) structures, with a shared spin–orbit shift and, unless the value is vertical, zero-point energy. A member may never have been made. Each ion has the lowest form that any start reached. Other isomers weren't searched for, and may lie lower. The check that follows covers only the members that are marked as within it. On 16 measured thresholds of dissociative ionisation (of halomethanes, three hydrides and three carbonyls), ωB97M-V is off by a mean of 0.25 eV (2.1%), which passes the limit of 3% that was set beforehand, as do its trends."], "members": [{"member": "e⁻ + IrH2Cl → IrH2⁺ + Cl + 2 e⁻ (X = H)", "ωB97M-V": 12.15, "PBE0-D3(BJ)": 12.19, "r²SCAN-D4": 12.35, "B2GP-PLYP-D3(BJ)": 12.21, "CCSD(T)": 12.16}, {"member": "e⁻ + IrF2Cl → IrF2⁺ + Cl + 2 e⁻ (X = F)", "ωB97M-V": 13.1, "PBE0-D3(BJ)": 13.06, "r²SCAN-D4": 13.15, "B2GP-PLYP-D3(BJ)": 13.07, "CCSD(T)": 13.02}, {"member": "e⁻ + IrClBr2 → IrBr2⁺ + Cl + 2 e⁻ (X = Br)", "note": "The triplet of IrBr2⁺ lies too close to its quintet to be sure of its spin.", "ωB97M-V": 12.17, "PBE0-D3(BJ)": 12.08, "r²SCAN-D4": 12.18, "B2GP-PLYP-D3(BJ)": 12.12, "CCSD(T)": 12.15}], "agreement": {"margin": 0.05, "all methods": {"on_each_member's_sign": {"agree": 3, "disagree": 0}, "on_each_pair's_order": {"agree": 2, "disagree": 0, "too_close_to_tell": 1}}, "PBE0-D3(BJ) against ωB97M-V": {"on_each_member's_sign": {"agree": 3, "disagree": 0}, "on_each_pair's_order": {"agree": 2, "disagree": 0, "too_close_to_tell": 1}, "mean_difference": -0.03, "mean_absolute_difference_as_percent_of_the_mean_size": 0.5, "mean_absolute_difference_in_changes_between_members_as_percent_of_their_mean_size": 13.7}, "r²SCAN-D4 against ωB97M-V": {"on_each_member's_sign": {"agree": 3, "disagree": 0}, "on_each_pair's_order": {"agree": 2, "disagree": 0, "too_close_to_tell": 1}, "mean_difference": 0.0867, "mean_absolute_difference_as_percent_of_the_mean_size": 0.7, "mean_absolute_difference_in_changes_between_members_as_percent_of_their_mean_size": 20.0}, "B2GP-PLYP-D3(BJ) against ωB97M-V": {"on_each_member's_sign": {"agree": 3, "disagree": 0}, "on_each_pair's_order": {"agree": 2, "disagree": 0, "too_close_to_tell": 1}, "mean_difference": -0.00667, "mean_absolute_difference_as_percent_of_the_mean_size": 0.4, "mean_absolute_difference_in_changes_between_members_as_percent_of_their_mean_size": 11.6}, "CCSD(T) against ωB97M-V": {"on_each_member's_sign": {"agree": 3, "disagree": 0}, "on_each_pair's_order": {"agree": 2, "disagree": 0, "too_close_to_tell": 1}, "mean_difference": -0.03, "mean_absolute_difference_as_percent_of_the_mean_size": 0.3, "mean_absolute_difference_in_changes_between_members_as_percent_of_their_mean_size": 9.5}}}, {"quantity": "the threshold at 0 K of dissociative attachment, with the electron on what remains, in eV", "methods_and_checks": ["A threshold is the least energy that an electron has to bring for the parts at rest, with no barrier or resonance calculated, and a negative one means that the step gives out energy. Single points in PySCF, in a triple-zeta basis with diffuse functions (quadruple zeta for CCSD(T)), on ωB97X-D3(BJ) structures, with a shared spin–orbit shift and, unless the value is vertical, zero-point energy. A member may never have been made. Each ion has the lowest form that any start reached. Other isomers weren't searched for, and may lie lower. Thresholds of attachment aren't checked against measurements."], "members": [{"member": "e⁻ + IrH2Cl → IrH2⁻ + Cl (X = H)", "note": "The methods disagree on the spin of IrH2⁻: the triplet is lower in ωB97M-V, by up to 0.03 eV. The relaxed IrH2⁻ is taken as the singlet in every method. ωB97M-V is 0.37 eV from CCSD(T) for this value, so the main value is unsure.", "ωB97M-V": 2.68, "PBE0-D3(BJ)": 2.6, "r²SCAN-D4": 2.63, "B2GP-PLYP-D3(BJ)": 2.39, "CCSD(T)": 2.3}, {"member": "e⁻ + IrF2Cl → IrF2⁻ + Cl (X = F)", "ωB97M-V": -0.1, "PBE0-D3(BJ)": 0.06, "r²SCAN-D4": 0.24, "B2GP-PLYP-D3(BJ)": -0.22, "CCSD(T)": -0.29}, {"member": "e⁻ + IrClBr2 → IrBr2⁻ + Cl (X = Br)", "ωB97M-V": -0.76, "PBE0-D3(BJ)": -0.4, "r²SCAN-D4": -0.16, "B2GP-PLYP-D3(BJ)": -0.54, "CCSD(T)": -0.68}], "agreement": {"margin": 0.05, "all methods": {"on_each_member's_sign": {"agree": 2, "disagree": 1}, "on_each_pair's_order": {"agree": 3, "disagree": 0}}, "PBE0-D3(BJ) against ωB97M-V": {"on_each_member's_sign": {"agree": 2, "disagree": 1}, "on_each_pair's_order": {"agree": 3, "disagree": 0}, "mean_difference": 0.147, "mean_absolute_difference_as_percent_of_the_mean_size": 16.9, "mean_absolute_difference_in_changes_between_members_as_percent_of_their_mean_size": 12.8}, "r²SCAN-D4 against ωB97M-V": {"on_each_member's_sign": {"agree": 2, "disagree": 1}, "on_each_pair's_order": {"agree": 3, "disagree": 0}, "mean_difference": 0.297, "mean_absolute_difference_as_percent_of_the_mean_size": 28.0, "mean_absolute_difference_in_changes_between_members_as_percent_of_their_mean_size": 18.9}, "B2GP-PLYP-D3(BJ) against ωB97M-V": {"on_each_member's_sign": {"agree": 3, "disagree": 0}, "on_each_pair's_order": {"agree": 3, "disagree": 0}, "mean_difference": -0.0633, "mean_absolute_difference_as_percent_of_the_mean_size": 17.8, "mean_absolute_difference_in_changes_between_members_as_percent_of_their_mean_size": 14.8}, "CCSD(T) against ωB97M-V": {"on_each_member's_sign": {"agree": 3, "disagree": 0}, "on_each_pair's_order": {"agree": 3, "disagree": 0}, "mean_difference": -0.163, "mean_absolute_difference_as_percent_of_the_mean_size": 18.4, "mean_absolute_difference_in_changes_between_members_as_percent_of_their_mean_size": 13.4}}}]}